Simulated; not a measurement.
{"formula": "Ba5LaPt4", "space_group": "C2/m", "property": "Bader charges", "method": {"name": "r²SCAN, with Bader's analysis of the density", "program": "our DFT code", "known_error": "In our tests on over 100 crystals, our DFT code's and VASP's mean charges of an element differed by 0.01 e in the median, and by about 0.3 e at most, in perchlorates, where our DFT code's match a calculation with all the electrons."}, "notes": ["Sites are numbered by element in the order of the structure's list, and are given only where an element's atoms differ by 0.05 e or more.", "A Bader charge is not an oxidation state: in a salt it's usually smaller, and in an alloy it also counts how the atoms share the space.", "Our own script averages the atoms' charges, and gives any maximum of the density on a bond between two like atoms of a non-metal or metalloid to those atoms.", "Electrons between the atoms, as in an electride, count as an atom's unless the density has a maximum there.", "The values leave out spin–orbit coupling."], "structure": {"cell": {"a": 19.511, "b": 4.506, "c": 8.874, "beta": 103.56}, "sites": [["Ba", "2a", 0, 0, 0], ["Ba", "4i", 0.3329, 0, 0.6509], ["Ba", "4i", 0.3412, 0, 0.1836], ["La", "2c", 0, 0, 0.5], ["Pt", "4i", 0.1604, 0, 0.5846], ["Pt", "4i", 0.4977, 0, 0.732]], "relaxed_in": "r²SCAN", "starting_structure": "a calculated one from the Alexandria database"}, "values": {"mean_charges_e": {"Ba": 0.95, "La": 1.6, "Pt": -1.59}, "charges_of_unlike_sites_e": {"Ba1": 0.8, "Ba2": 1.06, "Ba3": 0.93}, "mean_basin_volumes_Å3": {"Ba": 39.8, "La": 22.9, "Pt": 39.4}}, "ground_state": {"method": "r²SCAN", "program": "our DFT code", "energy_above_hull_meV_per_atom": 37, "magnetic_order": "none"}, "run_times": {"this_property": ["Our DFT code, r²SCAN single point with Bader charges (10 atoms, 270 k-points): 22 s on 16 vCPUs (AMD EPYC)."]}}